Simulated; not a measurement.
{"formula": "Ba2PtZrO6", "space_group": "Fm-3m", "property": "point defect", "of": {"defect": "O vacancy"}, "method": {"name": "r²SCAN supercell at one k-point, searched from several starting structures in PBEsol, corrected for its size, and set against HSE06's band edges", "program": "VASP 6.6.1, with our DFT code for the band edges and the permittivity, and pydefect 0.10.1 for the correction", "known_error": "Seven anion vacancies' levels were 0.6 eV from measured ones on average; formation energies were 0.5 eV off for Schottky and Frenkel pairs, nearly all in halides, and a like calculation of neutral oxygen vacancies was 0.8 eV off."}, "notes": ["Charges from +2 to 0 were calculated, in a supercell of 60 atoms whose images lie 10.1 Å apart. There, at one mean-value k-point, away from Γ, VASP relaxed seven defect structures with PBEsol, and then, with r²SCAN, the best at each charge that the defect held. A relaxation stops, often at its first step in the second functional, once it is predicted to gain under 4 meV more in the first or 8 meV in the second, and that gain is counted. One that runs out of steps may have up to 50 meV left. The size correction (after Kumagai and Oba) uses a static permittivity of 19.7.", "O₂ is taken as no richer than at 1000 K and 1 bar, and all else is at 0 K.", "The remaining notes are on the crystal's structure and ground state.", "In our tests on compounds of Rh, Ir, Pd, Pt or Au with oxygen or a halogen, the gap in r²SCAN was typically 30 to 50% narrower than HSE06's, which may itself be too wide.", "With spin–orbit coupling a gap in r²SCAN is usually too narrow, so it needn't be nearer the real one than the gap without."], "caution": "Some of these results are doubtful; see the notes after them.", "values": {"host_band_gap_eV": 3.31, "stable_charges": [2, 1, 0], "further_charges_may_be_stable": true, "transition_levels": [{"charges": "+2/+1", "above_valence_band_eV": 0.45, "below_conduction_band_eV": 2.86}, {"charges": "+1/0", "above_valence_band_eV": 1.14, "below_conduction_band_eV": 2.17}], "formation_energy_with_fermi_level_at_valence_band_top_eV": {"+2": 0.21, "+1": 0.65, "0": 1.79}, "formation_energy_with_fermi_level_in_mid_gap_eV": 1.79, "growth_for_these_energies": {"favours_the_defect": "most", "chemical_potentials_from_elements_at_0_K_eV": {"O": -1.55}, "in_equilibrium_with": ["elemental Pt", "solid BaZrO₃ from the Materials Project", "solid Ba₄Pt₃O₉ from the Materials Project"]}, "opposite_growth": {"chemical_potentials_from_elements_at_0_K_eV": {"O": -1.1}, "in_equilibrium_with": ["O₂ gas at 1000 K and 1 bar"], "adds_to_formation_energy_eV": 0.45}, "unpaired_electrons": {"+2": 0, "+1": 1, "0": 0}, "capture_of_a_carrier": {"charge_before": 1, "captures": "electron", "zero_phonon_line_eV": 2.17, "relaxation_energy_eV": 0.83, "mean_phonon_energy_meV": 54, "huang_rhys_factor": 15.3, "classical_barrier_to_nonradiative_capture_eV": 0.54, "emission_peak_if_radiative_eV": 1.34, "emission_width_at_300_K_eV": 0.57}}, "structure": {"cell": {"a": 8.211}, "sites": [["Ba", "8c", 0.25, 0.25, 0.25], ["Pt", "4a", 0, 0, 0], ["Zr", "4b", 0.5, 0.5, 0.5], ["O", "24e", 0.2464, 0, 0]], "relaxed_in": "r²SCAN", "starting_structure": "a calculated one from the Alexandria database"}, "ground_state": {"method": "r²SCAN", "program": "our DFT code", "energy_above_hull_meV_per_atom": 0, "magnetic_order": "none"}, "notes_on_the_results": {"notes": ["Aligned by the mean electrostatic potential, HSE06's valence-band top lies 0.90 eV below r²SCAN's, and its conduction-band bottom 0.47 eV above r²SCAN's, whose gap is 1.95 eV with the supercell's settings. These values leave out spin–orbit coupling, which narrows the ground state's gap by 0.12 eV. Unless it is said below, a deep level stays put while those edges move, so its depth changes by that edge's shift.", "At a charge of +2, its nearest Pt (at first 2.02 Å away) moves about 0.05 Å outwards, and its nearest Zr (at first 2.08 Å away) moves about 0.2 Å outwards. At a charge of +1, with one unpaired electron and 81% of the atoms' spin on one Pt and one O, its nearest Pt (at first 2.02 Å away) moves about 0.05 Å inwards, and its nearest Zr (at first 2.08 Å away) moves about 0.2 Å outwards. At a charge of 0, its nearest Pt (at first 2.02 Å away) moves about 0.25 Å inwards, and its nearest Zr (at first 2.08 Å away) moves about 0.1 Å outwards.", "At a charge of +1 the defect can capture an electron from the conduction-band bottom, which frees 2.17 eV. The atoms then move, by 3.3 amu^½ Å in mass-weighted distance, and give 0.83 eV to phonons, so the emission peaks at 1.34 eV. Of that relaxation, 0.24 eV is the correction for the cell's size, mostly for the ions' polarisation beyond it. The motion and its forces are only those within the cell. By the forces that set off that motion, the phonons' mean energy is 54 meV, and so the Huang–Rhys factor is 15. That makes the band 0.50 eV wide at half its height in the cold, and 0.57 eV at 300 K. The two states' parabolas cross 0.54 eV up, which is the classical barrier to capture without light. Any error in HSE06's gap passes into these energies. Stiff modes rule the phonons' mean energy, so the Huang–Rhys factor is a lower bound. The electron is taken from its band's edge, though by this method it first traps itself in this crystal, by 0.40 eV, which would lower the zero-phonon line by as much. In our tests in GaN, this method's emission peaks were 0.15 to 0.9 eV too low.", "No run was made at a negative charge, since the search stops where PBEsol shows no level of the defect's own for more electrons, so such a state isn't ruled out.", "The level (+2/+1) lies inside r²SCAN's own valence band, and would leave the gap if it moved with that edge to HSE06's. In such a compound of Pt, HSE06's gap may be too wide as well as too narrow, and the levels' depths err with it. The edges' error also passes into the formation energies of charged states, and of those with a shallow or localised carrier."]}, "run_times": {"this_property": ["Our DFT code, HSE06 single point (10 atoms, 4×4×4 k-mesh): 10 s on 16 vCPUs (AMD EPYC).", "Our DFT code, r²SCAN single point with band energies (10 atoms, 5×5×5 k-mesh, bands at 4 k-points): 10 s on 4 vCPUs (Intel Xeon).", "Our DFT code, r²SCAN DFPT Γ-point phonons, permittivity and Born charges with their ground state (10 atoms, 5×5×5 k-mesh, further k-points of its own for the field's response): 25 s on 16 vCPUs (AMD EPYC).", "pydefect, finite-size charge corrections, 7 runs: 2 to 3 s each on 4 vCPUs, summing to 18 s.", "Its runs, timed or not, include those on the perfect crystal, and any on an element, but not those behind its hull of competing phases."]}}